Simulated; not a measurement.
{"formula": "YZr2Ru3", "space_group": "P4/mmm", "property": "orbital make-up of the electronic states", "method": {"name": "r²SCAN, with Löwdin's projections of the states", "program": "our DFT code", "known_error": "In our tests on 61 crystals, our DFT code and VASP agreed within 0.05 eV on a centre and 1 point on a share nine times in ten, but another choice of orbitals often changes a share by 10 to 60% of itself, and typically moves a centre by 0.1 eV, or by 0.3 for an early metal's d and 0.7 for a metal's p."}, "notes": ["Our DFT code projects the states on free atoms' orbitals, made orthogonal by Löwdin's method, and our own script averages over energy, so counts and shares are approximate.", "A shell's centre is the mean energy of the middle 80% of its filled states, over all its element's atoms, and its marks are the means around their 10% and 90% points. Its count includes its share of the bonds, so a formally empty shell has one too.", "Energies are from the Fermi level, and states are counted down to −12 eV, or −17 for Y 4d and Zr 4d. A shell may have gaps between its marks, so its centre is a mean and needn't be a level. Weight in a distant band can pull a mark far out, and the centre too.", "Densities of states are of both spins, and are converged to about 5%, except beside narrow peaks and in dips. Those at the Fermi level are averaged over about 0.1 eV, so beside a steep edge they take in its tail.", "The rest of the states lies in shells that aren't named, such as most elements' outer s, or in no orbital, as between the atoms. Most metals' empty p shells aren't projected on, so their neighbours' counts and shares take in part of that weight.", "The d shell of Y is wide enough to take in part of the neighbours' states, so its weight in the filled states and at the Fermi level can be too high."], "values": {"filled_shells": {"Y 4d": {"electrons_per_atom": 2.1, "centre_eV": -2.08, "lower_mark_eV": -3.6, "upper_mark_eV": -0.6}, "Zr 4d": {"electrons_per_atom": 2.9, "centre_eV": -2.56, "lower_mark_eV": -3.9, "upper_mark_eV": -0.9}, "Ru 4d": {"electrons_per_atom": 7.4, "centre_eV": -2.16, "lower_mark_eV": -3.6, "upper_mark_eV": -0.9}}, "states_at_the_fermi_level_per_eV_per_atom": 0.31, "mean_states_per_eV_per_atom_in_ranges_from_the_fermi_level": {"−1.5 to 0 eV": 1.03, "−0.3 to 0 eV": 0.36, "0 to 0.3 eV": 0.27, "0 to 1.5 eV": 0.54}, "shares_at_the_fermi_level_percent": {"Ru 4d": 38, "Zr 4d": 22, "Y 4d": 13, "the rest": 27}, "states_at_the_fermi_level_per_eV_per_atom_of_its_element": {"Y 4d": 0.23, "Zr 4d": 0.2, "Ru 4d": 0.24}}, "structure": {"cell": {"a": 3.291, "c": 10.005}, "sites": [["Y", "1a", 0, 0, 0], ["Zr", "2g", 0, 0, 0.3356], ["Ru", "1d", 0.5, 0.5, 0.5], ["Ru", "2h", 0.5, 0.5, 0.184]], "relaxed_in": "r²SCAN", "starting_structure": "a calculated one from the Open Quantum Materials Database"}, "ground_state": {"method": "r²SCAN", "program": "our DFT code", "energy_above_hull_meV_per_atom": 0, "magnetic_order": "none"}, "notes_on_the_results": {"notes": ["Within 1.5 eV of the Fermi level the density of states, per eV and atom and averaged over about 0.1 eV, is highest (1.93) at −1.45 eV. Within 1.5 eV of the Fermi level it is lowest (0.19) at +0.50 eV."]}, "run_times": {"this_property": ["Our DFT code, r²SCAN single point with density of states (6 atoms, 484 k-points, 2,800-point k-mesh for the density of states): 40 s on 4 vCPUs (AMD EPYC)."]}}